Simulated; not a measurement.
{"formula": "Cd4ZnSe5", "space_group": "R3m", "property": "point defect", "of": {"defect": "interstitial H"}, "method": {"name": "DD-RSH-CAM supercell at one k-point, with the atoms held where r²SCAN+rVV10 left them after a search in PBEsol, and corrected for its size", "program": "VASP 6.6.1, with our DFT code for the band gap and the permittivities, and pydefect 0.10.1 for the correction", "known_error": "Hydrogen's levels were 0.13 eV from measured ones on average in eight semiconductors."}, "notes": ["Charges from +1 to −1 were calculated, in a supercell of 70 atoms whose images lie 11.2 Å apart. There, at one mean-value k-point, away from Γ, VASP relaxed eleven defect structures with PBEsol, and then, with r²SCAN+rVV10, the best at each charge that the defect held. A relaxation stops, often at its first step in the second functional, once it is predicted to gain under 4 meV more in the first or 8 meV in the second, and that gain is counted. One that runs out of steps may have up to 50 meV left. The size correction (after Kumagai and Oba) uses a static permittivity of 9.7 to 10.1 by axis.", "Only its likeliest places were calculated, so a lower one may have been missed. Only the nearest neighbours are listed, so longer bonds may be left out."], "caution": "The crystal's structure or ground state is in some doubt; see the notes after the results.", "structure": {"cell": {"a": 4.24, "c": 52.336}, "sites": [["Cd", "3a", 0, 0, 0], ["Cd", "3a", 0, 0, 0.1965], ["Cd", "3a", 0, 0, 0.4018], ["Cd", "3a", 0, 0, 0.5983], ["Zn", "3a", 0, 0, 0.7986], ["Se", "3a", 0, 0, 0.0503], ["Se", "3a", 0, 0, 0.2468], ["Se", "3a", 0, 0, 0.4523], ["Se", "3a", 0, 0, 0.6485], ["Se", "3a", 0, 0, 0.8452]], "relaxed_in": "r²SCAN+rVV10", "starting_structure": "a calculated one from the Alexandria database"}, "values": {"host_band_gap_eV": 2.08, "stable_charges": [1, -1], "transition_levels": [{"charges": "+1/-1", "above_valence_band_eV": 1.84, "below_conduction_band_eV": 0.24}]}, "ground_state": {"method": "r²SCAN+rVV10", "program": "our DFT code", "energy_above_hull_meV_per_atom": 18, "magnetic_order": "none"}, "notes_on_the_results": {"notes": ["VASP then ran DD-RSH-CAM on three of the defect's structures and on the perfect cell, with the atoms held. Those are the states that were stable in r²SCAN or might become so, and the hybrid hasn't tested any other charge. The valence-band top is the perfect cell's highest level, moved by r²SCAN's step from its k-point to the true top, and the gap of 2.1 eV is DD-RSH-CAM's by our DFT code. DD-RSH-CAM's share of exact exchange falls from 100% at short range to 15% at long range, which is the inverse of the crystal's electronic permittivity, and is half way between at 0.4 Å.", "As the Fermi level rises through the gap, the defect's charge goes from +1 to −1. (+1/−1) lies 1.84 eV above the valence-band top and 0.24 eV below the conduction-band bottom. It takes more than one electron at once (negative U), and there the charge 0 lies 0.23 eV higher by a hydrogen-like estimate.", "Counting from the valence-band top, the study from r²SCAN+rVV10's energies, in HSE06's gap of 1.6 eV, has (+1/−1) at 1.26 eV. That puts (+1/−1) 0.31 eV below HSE06's conduction-band bottom.", "At a charge of +1, it has 1 Se at 1.49 Å, and one Cd atom has moved 0.7 Å away from it. At a charge of −1, it has 1 Zn at 1.66 Å.", "The remaining notes are on the crystal's structure and ground state.", "At its size, the gap in r²SCAN+rVV10 is typically 20 to 40% too narrow, by our tests, and can be under half the real one."]}, "run_times": {"this_property": ["Our DFT code, r²SCAN DFPT permittivity and Born charges with their ground state (10 atoms, 100 k-points, 675-point k-mesh for the density and further k-points of its own for the field's response): 94 s on 16 vCPUs (AMD EPYC).", "Our DFT code, RPA@r²SCAN dielectric matrix at one q-point with its ground state (10 atoms, 4 k-points, 1,133 empty bands, 150 eV screening cutoff): 37 s on 16 vCPUs (Intel Xeon).", "Our DFT code, DD-RSH-CAM single point (10 atoms, 64 k-points): 98 s on 16 vCPUs (Intel Xeon).", "Our DFT code, r²SCAN single point, 2 runs (10 atoms): 15 s (49 k-points) and 31 s (169 k-points) on 4 vCPUs (AMD EPYC).", "Our DFT code, r²SCAN single point with band energies, 2 runs (10 atoms, 49 k-points): 15 s (bands at 3 k-points) and 25 s (bands at 28 k-points) on 4 vCPUs (AMD EPYC).", "Our DFT code, HSE06 single point (10 atoms, 64 k-points): 83 s on 16 vCPUs (Intel Xeon).", "Our DFT code, r²SCAN single point with band energies (10 atoms, 100 k-points, bands at 4 k-points): 15 s on 4 vCPUs (Intel Xeon 6975P-C).", "Our DFT code, r²SCAN DFPT Γ-point phonons, permittivity and Born charges with their ground state (10 atoms, 100 k-points, 200-point k-mesh for the density and further k-points of its own for the field's response): 6.9 min on 4 vCPUs (Intel Xeon Platinum 8488C).", "pydefect, finite-size charge corrections, 17 runs: 2 to 4 s each on 4 vCPUs, summing to 40 s.", "Its runs, timed or not, include those on the perfect crystal, and the semilocal search for the defect's structures."]}}